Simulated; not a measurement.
{"formula": "RuSbS", "space_group": "P2_1/c", "property": "doping limits", "method": {"name": "r²SCAN supercells of the charged native defects, at one k-point, corrected for their size, and set against HSE06's band edges", "program": "VASP 6.6.1, with our DFT code for the band edges and the permittivity, and pydefect 0.10.1 for the correction", "known_error": "Where two crystals' limits differed by 0.75 eV or more, the one with the lower value had reached the higher measured carrier density in 26 of 26 p-type pairs, mostly against three oxides, and 36 of 47 n-type ones, and in wide gaps the limits can be too hopeful by 0.7 eV or more."}, "notes": ["The limits are from vacancies of Ru, Sb and S; interstitial Ru, Sb and S; the antisites Ru on Sb, Ru on S, Sb on Ru, Sb on S, S on Ru and S on Sb. Net charges are in brackets, with any spin. The elements' usual charges are no guide here, so each is taken with its electrons paired at growing charges of both signs, up to one that is too great for it, and beyond 4 only as far as its ions' full charges lead. Unpaired electrons are tried where one of those states has a level for them. A listed state needn't be the defect's stable one anywhere in the gap, and at a high charge may include carriers that the host traps beside it. A defect that rebuilds its bonds in a way that wasn't calculated may cost less, which would make a limit too hopeful. The supercell has 72 atoms, and its images lie 11.7 Å apart. There, at one mean-value k-point, away from Γ, VASP relaxed 198 defect structures with PBEsol, and then, with r²SCAN, each defect's best at each charge that it held. A relaxation stops, often at its first step in the second functional, once it is predicted to gain under 4 meV more in the first or 8 meV in the second, and that gain is counted. One that runs out of steps may have up to 50 meV left. The size correction (after Kumagai and Oba) uses a static permittivity of 26 to 28 by axis.", "A limit is the Fermi level at which the first of these native defects costs nothing, and says nothing of whether a dopant dissolves or is shallow."], "caution": "The crystal's structure or ground state is in some doubt; see the notes after the results.", "structure": {"cell": {"a": 6.221, "b": 6.158, "c": 6.232, "beta": 111.59}, "sites": [["Ru", "4e", 0.204, 0.0124, 0.1974], ["Sb", "4e", 0.3506, 0.6287, 0.1291], ["S", "4e", 0.1471, 0.1321, 0.8204]], "relaxed_in": "r²SCAN", "starting_structure": "a calculated one from the Materials Project"}, "values": {"host_band_gap_eV": 1.54, "p_type_limit_above_valence_band_eV": -0.4, "n_type_limit_below_conduction_band_eV": -0.24, "growth_for_these_limits": "the best for each doping"}, "ground_state": {"method": "r²SCAN", "program": "our DFT code", "energy_above_hull_meV_per_atom": 0, "magnetic_order": "none"}, "repeats": [{"of": "the study of doping limits", "report": ["With r²SCAN, our DFT code recomputed the defects that set a limit in VASP, or come within 0.15 eV of that, on VASP's structures, with its own PAW files and elemental energies. The conditions of growth, the permittivity and HSE06's shift of the band edges weren't recomputed. Our DFT code's orbitals weren't examined, so VASP's runs decide which states count, and which of them move with a band edge. VASP's values are in brackets. Counted from its band edge into the gap, the p-type limit is −0.37 eV (−0.40) and the n-type limit is −0.24 eV (−0.24)."], "run_times": {"this_calculation": ["Our DFT code, r²SCAN single point, 6 runs (1 k-point): from 61 s (72 atoms) to 2.6 min (71 atoms, spin-polarised, charged cell) on 4 vCPUs (Intel Xeon), summing to 9.6 min.", "pydefect, finite-size charge corrections, 5 runs: 2 s each on 4 vCPUs (AMD EPYC), summing to 10 s.", "Together these used 39 vCPU-minutes."]}}], "notes_on_the_results": {"notes": ["Aligned by the mean electrostatic potential, HSE06's valence-band top lies 0.35 eV below r²SCAN's, and its conduction-band bottom 0.14 eV above r²SCAN's, whose gap is 1.05 eV with the supercell's settings. These values leave out spin–orbit coupling, which hardly changes the ground state's gap. The chemical potentials are bounded by the crystal's competing phases, calculated in our DFT code with r²SCAN at 0 K. Any lower form of its own formula is ignored.", "p-type limit: −0.40 eV, counted from the valence-band top into the gap, and so inside the band. Only with the Fermi level there would interstitial Ru (4+) and S on Sb (+) cost nothing. This is in the growth that favours p-type doping most, with chemical potentials, counted from the elements at 0 K, of −0.52 eV for Ru, −0.17 eV for Sb and −0.91 eV for S, in equilibrium with solid RuSb₂ from the Materials Project.", "In that growth, with the Fermi level at the valence-band top, the formation energies, in the order in which the donors would pin it, are 1.59 eV for interstitial Ru (4+), 0.40 eV for S on Sb (+), 1.65 eV for interstitial Ru (3+, spin 1/2), 2.51 eV for S on Ru (4+), 2.79 eV for Sb on Ru (4+, spin 1/2), 2.23 eV for S on Ru (3+, spin 1/2), 3.72 eV for interstitial Sb (5+), 2.62 eV for Sb on Ru (3+), 2.68 eV for Ru on Sb (3+), 2.83 eV for the Sb vacancy (3+), 1.94 eV for interstitial Ru (2+), 4.07 eV for interstitial Sb (4+, spin 1/2), 2.11 eV for S on Ru (2+), 4.22 eV for interstitial S (4+, spin 1), 2.36 eV for the Ru vacancy (2+), 3.87 eV for interstitial S (3+, spin 1/2), 2.69 eV for Sb on Ru (2+, spin 1/2), 2.72 eV for the Sb vacancy (2+, spin 1/2), 1.39 eV for Sb on S (+), 4.19 eV for interstitial Sb (3+), 3.12 eV for Ru on Sb (2+, spin 1/2), 3.21 eV for the S vacancy (2+), 3.34 eV for interstitial S (2+), 3.35 eV for Ru on S (2+), 4.89 eV for interstitial Sb (2+, spin 1/2), 2.50 eV for the Ru vacancy (+, spin 1/2), 2.75 eV for interstitial Ru (+, spin 1/2), 2.84 eV for S on Ru (+, spin 1/2), 2.92 eV for Ru on Sb (+, spin 1), 2.92 eV for Sb on Ru (+), 3.13 eV for the Sb vacancy (+, spin 1), 3.44 eV for the S vacancy (+, spin 1/2), 3.61 eV for Ru on S (+, spin 1/2), 4.17 eV for interstitial S (+, spin 1/2) and 4.58 eV for interstitial Sb (+). Where a defect costs more at a greater charge, by these energies it never takes that charge with the Fermi level in the gap. Interstitial Ru (4+) has 3 S at 2.20 to 2.42 Å, 2 Sb at 2.51 to 2.61 Å and 2 Ru at 2.65 to 2.68 Å.", "n-type limit: −0.24 eV, counted from the conduction-band bottom into the gap, and so inside the band. Only with the Fermi level there would Sb on S (−) cost nothing. By HSE06's edges that is too near the edge to tell whether n-type doping is hindered. This is in the growth that favours n-type doping most, with chemical potentials, counted from the elements at 0 K, of −1.10 eV for Ru, 0.00 eV for Sb and −0.51 eV for S, in equilibrium with elemental Sb and solid RuS₂ from the Materials Project.", "In that growth, with the Fermi level at the conduction-band bottom, the formation energies, in the order in which the acceptors would pin it, are 0.24 eV for Sb on S (−), 1.18 eV for the Ru vacancy (4−), 1.05 eV for the Ru vacancy (3−, spin 1/2), 1.96 eV for S on Sb (4−, spin 1/2), 1.48 eV for S on Sb (3−), 1.07 eV for the Ru vacancy (2−), 2.96 eV for the Sb vacancy (5−), 2.42 eV for the Sb vacancy (4−, spin 1/2), 1.30 eV for S on Sb (2−, spin 1/2), 2.17 eV for the Sb vacancy (3−, spin 1), 1.97 eV for the S vacancy (2−), 2.19 eV for the Sb vacancy (2−, spin 1/2), 3.31 eV for Sb on Ru (3−), 4.64 eV for Ru on S (4−), 4.78 eV for interstitial Ru (4−), 1.21 eV for S on Sb (−), 4.00 eV for Ru on Sb (3−), 4.23 eV for Ru on S (3−, spin 1/2), 4.35 eV for interstitial Ru (3−, spin 1/2), 2.91 eV for S on Ru (2−), 3.14 eV for Sb on Ru (2−, spin 1/2), 1.62 eV for the Ru vacancy (−, spin 1/2), 3.40 eV for interstitial Ru (2−), 3.81 eV for Ru on Sb (2−, spin 1/2), 4.22 eV for interstitial S (2−), 4.26 eV for Ru on S (2−), 7.08 eV for interstitial Sb (3−), 2.61 eV for the S vacancy (−, spin 1/2), 2.66 eV for the Sb vacancy (−), 3.00 eV for Sb on Ru (−), 7.04 eV for interstitial Sb (2−, spin 1/2), 3.62 eV for interstitial Ru (−, spin 1/2), 3.68 eV for Ru on Sb (−), 4.37 eV for interstitial S (−, spin 1/2), 4.42 eV for interstitial Sb (−) and 4.55 eV for Ru on S (−, spin 3/2). Where a defect costs more at a greater charge, by these energies it never takes that charge with the Fermi level in the gap. Sb on S (−) has 3 Ru at 2.48 to 2.53 Å and 1 Sb at 2.72 Å, where S had 3 Ru at 2.32 to 2.39 Å and 1 Sb at 2.59 Å.", "The Ru vacancy (4+), the Ru vacancy (3+), the S vacancy (4+), the S vacancy (3+), Ru on S (4+), Ru on S (3+), Sb on S (3+), Sb on S (2+), S on Sb (3+) and S on Sb (2+) are left out, since each doesn't hold that charge here, and takes electrons from the valence band or from distant atoms. The S vacancy (4−), the S vacancy (3−), interstitial S (4−), interstitial S (3−), Ru on Sb (4−), Sb on S (3−), Sb on S (2−), S on Ru (4−), S on Ru (−), S on Ru (3−) and S on Sb (5−) are left out, since each doesn't hold that charge here, and gives electrons to the conduction band or to distant atoms. Whether a defect holds a charge was tested only in PBEsol or r²SCAN, so a state that is left out might be held with the Fermi level between r²SCAN's band edge and HSE06's. Both limits lie beyond r²SCAN's own band edges, so such a state could pin the Fermi level sooner. A hole or an electron in a wide orbital that is made of a band's own states is taken to move with that band's edge from r²SCAN to HSE06. The formation energies above include that change, which is 0.70 eV for the Ru vacancy (2+), 0.35 eV for the Ru vacancy (+, spin 1/2), 0.35 eV for the Sb vacancy (+, spin 1), 0.70 eV for the Sb vacancy (3+), 0.35 eV for the Sb vacancy (2+, spin 1/2), 0.70 eV for the S vacancy (2+), 0.70 eV for the S vacancy (+, spin 1/2), 0.35 eV for interstitial Sb (2+, spin 1/2), 0.70 eV for interstitial S (4+, spin 1), 0.35 eV for interstitial S (3+, spin 1/2), 0.35 eV for Ru on Sb (2+, spin 1/2), 0.70 eV for Sb on Ru (3+), 0.35 eV for Sb on Ru (2+, spin 1/2), 1.05 eV for Sb on Ru (4+, spin 1/2), 0.70 eV for Sb on S (+), 0.70 eV for S on Ru (4+), 0.35 eV for S on Ru (3+, spin 1/2), 0.28 eV for the Ru vacancy (4−), 0.14 eV for the Ru vacancy (3−, spin 1/2), 0.14 eV for the Sb vacancy (3−, spin 1), 0.56 eV for the Sb vacancy (5−), 0.42 eV for the Sb vacancy (4−, spin 1/2), 0.28 eV for interstitial Ru (4−), 0.14 eV for interstitial Ru (3−, spin 1/2), 0.56 eV for interstitial Sb (3−), 0.42 eV for interstitial Sb (2−, spin 1/2), 0.14 eV for interstitial S (−, spin 1/2), 0.28 eV for Ru on Sb (3−), 0.14 eV for Ru on Sb (2−, spin 1/2), 0.28 eV for Sb on Ru (−), 0.56 eV for Sb on Ru (3−), 0.42 eV for Sb on Ru (2−, spin 1/2), 0.28 eV for S on Ru (2−), 0.28 eV for S on Sb (3−), 0.14 eV for S on Sb (2−, spin 1/2) and 0.71 eV for S on Sb (4−, spin 1/2).", "The remaining notes are on the crystal's structure and ground state.", "Without spin–orbit coupling, a narrow gap in r²SCAN of a compound of Sb, Te, Hg or Tl can be too wide as well as too narrow."]}, "run_times": {"this_property": ["Our DFT code, r²SCAN single point (12 atoms, 40 k-points): 8 s on 4 vCPUs (Intel Xeon).", "Our DFT code, HSE06 single point with band energies (12 atoms, 72 k-points, bands at 6 k-points): 2.6 min on 16 vCPUs (Intel Xeon).", "Our DFT code, r²SCAN single point with band energies (12 atoms, 96 k-points, bands at 4 k-points): 9 s on 4 vCPUs (Intel Xeon).", "Our DFT code, r²SCAN DFPT Γ-point phonons, permittivity and Born charges with their ground state (12 atoms, 5×5×5 k-mesh, further k-points of its own for the field's response): 84 s on 16 vCPUs (AMD EPYC).", "pydefect, finite-size charge corrections, 293 runs: 1 to 4 s each on 4 vCPUs, summing to 12 min.", "Its runs, timed or not, include those on the perfect crystal, and any on an element, but not those behind its hull of competing phases."]}}